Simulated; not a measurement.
{"formula": "Y2Te", "space_group": "C2/m", "property": "magnetic moments under pressure", "method": {"name": "r²SCAN+rVV10, from cells of slightly less and more volume with the shape and atoms relaxed, at 0 K", "program": "dft", "known_error": "In our tests of r²SCAN on three strongly magnetic metals, the net moment's fall with pressure was within 12% of the measured one in two of them, but three times too small in YFe₂, and in 29 crystals whose d ln m/d ln V was 1 or more, another meta-GGA found no magnetic order in half, and typically differed by a factor of two in the rest."}, "notes": ["The values leave out spin–orbit coupling.", "The remaining notes are on the crystal's structure and ground state.", "r²SCAN+rVV10 can give a metal moments that are too large, or that the real one lacks, and can choose the wrong order."], "caution": "The crystal's structure or ground state is in some doubt; see the notes after the results.", "values": {"log_moment_slope_with_log_volume": 2.31, "hydrostatic_bulk_modulus_GPa": 57.6}, "structure": {"cell": {"a": 14.874, "b": 3.969, "c": 6.361, "beta": 111.37}, "sites": [["Y", "4i", 0.0048, 0, 0.2579], ["Y", "4i", 0.3107, 0, 0.3341], ["Te", "4i", 0.3593, 0, 0.8843]], "relaxed_in": "r²SCAN+rVV10", "starting_structure": "a calculated one from the Alexandria database"}, "ground_state": {"method": "r²SCAN+rVV10", "program": "dft", "energy_above_hull_meV_per_atom": 41, "magnetic_order": "antiferromagnetic"}, "notes_on_the_results": {"notes": ["With 2% less and more volume (steps of 0.02 in ln V), and the shape and atoms relaxed, in the same magnetic order, the pressure changes by +1.19 and −1.11 GPa, which is a bulk modulus of 57.6 GPa. Each 1% of volume changes a by 0.25%, b by 0.32% and c by 0.42%, and the angles too.", "The integral of the spin density's size, which is 0.27 μB per atom, changes by −4.86% when squeezed and by +4.40% when stretched, so d ln m/d ln V is 2.31.", "The remaining notes are on the crystal's structure and ground state.", "Another structure of this formula, one built by analogy with a form of Dy₂Te, in space group Pnma, lies 40 meV per atom below the crystal."]}, "run_times": {"this_property": ["r²SCAN+rVV10 relaxation in a fixed cell, 9 runs (12 atoms, 300 k-points, spin-polarised): from 56 s (3 steps) to 2.5 min (4 steps) on 16 vCPUs (Intel Xeon), summing to 13 min."]}}